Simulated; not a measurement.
{"formula": "BaIn2Sn3", "space_group": "P6/mmm", "property": "orbital make-up of the electronic states", "method": {"name": "r²SCAN, with Löwdin's projections of the states", "program": "our DFT code", "known_error": "In our tests on 61 crystals, our DFT code and VASP agreed within 0.05 eV on a centre and 1 point on a share nine times in ten, but another choice of orbitals often changes a share by 10 to 60% of itself, and typically moves a centre by 0.1 eV, or by 0.3 for an early metal's d and 0.7 for a metal's p."}, "notes": ["Our DFT code projects the states on free atoms' orbitals, made orthogonal by Löwdin's method, and our own script averages over energy, so counts and shares are approximate.", "A shell's centre is the mean energy of the middle 80% of its filled states, over all its element's atoms, and its marks are the means around their 10% and 90% points. Its count includes its share of the bonds, so a formally empty shell has one too.", "Energies are from the Fermi level, and states are counted down to −17 eV. A shell may have gaps between its marks, so its centre is a mean and needn't be a level. Weight in a distant band can pull a mark far out, and the centre too.", "Densities of states are of both spins, and are converged to about 5%, except beside narrow peaks and in dips. Those at the Fermi level are averaged over about 0.1 eV, so beside a steep edge they take in its tail.", "The rest of the states lies in shells that aren't named, such as most elements' outer s, or in no orbital, as between the atoms. Most metals' empty p shells aren't projected on, so their neighbours' counts and shares take in part of that weight.", "The empty d shell of Ba is projected on for the shares, and not for the counts.", "The d shell of Ba is wide enough to take in part of the neighbours' states, so its weight at the Fermi level can be too high.", "These states are calculated without spin–orbit coupling, which would split Ba 5p, In 5p and Sn 5p.", "The remaining notes are on the crystal's structure and ground state.", "r²SCAN puts grey tin, the reference for Sn, about 0.1 eV per atom too far below white tin, the metal (against the real difference in Mehl et al., arXiv:2010.07168). So a metal's formation energy can be about 0.1 eV too high for each Sn atom, as our fit to measured intermetallics also finds, with a wide scatter. That changes its energy above the hull only where elemental Sn is a competing phase."], "structure": {"cell": {"a": 6.493, "c": 5.164}, "sites": [["Ba", "1a", 0, 0, 0], ["In", "2c", "1/3", "2/3", 0], ["Sn", "3g", 0.5, 0, 0.5]], "relaxed_in": "r²SCAN", "starting_structure": "a calculated one from the Alexandria database"}, "values": {"filled_shells": {"Ba 5p": {"electrons_per_atom": 6.0, "centre_eV": -14.65, "lower_mark_eV": -14.8, "upper_mark_eV": -14.6}, "In 5s": {"electrons_per_atom": 1.5, "centre_eV": -4.75, "lower_mark_eV": -8.7, "upper_mark_eV": -0.9}, "In 5p": {"electrons_per_atom": 1.9, "centre_eV": -3.56, "lower_mark_eV": -9.0, "upper_mark_eV": -0.5}, "Sn 5s": {"electrons_per_atom": 1.6, "centre_eV": -6.64, "lower_mark_eV": -9.8, "upper_mark_eV": -1.7}, "Sn 5p": {"electrons_per_atom": 2.6, "centre_eV": -2.94, "lower_mark_eV": -7.5, "upper_mark_eV": -0.6}}, "states_at_the_fermi_level_per_eV_per_atom": 0.5, "mean_states_per_eV_per_atom_in_ranges_from_the_fermi_level": {"−1.5 to 0 eV": 0.49, "−0.3 to 0 eV": 0.47, "0 to 0.3 eV": 0.46, "0 to 1.5 eV": 0.58}, "shares_at_the_fermi_level_percent": {"Sn 5p": 42, "In 5p": 21, "Ba 5d": 13, "Sn 5s": 11, "In 5s": 9, "the rest": 4}, "states_at_the_fermi_level_per_eV_per_atom_of_its_element": {"Ba 5d": 0.39, "In 5s": 0.14, "In 5p": 0.31, "Sn 5s": 0.11, "Sn 5p": 0.42}}, "ground_state": {"method": "r²SCAN", "program": "our DFT code", "energy_above_hull_meV_per_atom": 173, "magnetic_order": "none"}, "notes_on_the_results": {"notes": ["Within 1.5 eV of the Fermi level the density of states, per eV and atom and averaged over about 0.1 eV, is highest (0.77) at +1.45 eV. Within 1.5 eV of the Fermi level it is lowest (0.44) at −0.25 eV."]}, "run_times": {"this_property": ["Our DFT code, r²SCAN single point with density of states, 2 runs (6 atoms, 7×7×7 k-mesh, 1,872-point k-mesh for the density of states): 18 s each on 4 vCPUs (AMD EPYC).", "Of these, the runs added for the analysis of the shells (methods run: r²SCAN) used 72 vCPU-seconds.", "Of these, the runs added for the analysis of the Fermi level (methods run: r²SCAN) used 72 vCPU-seconds.", "A calculation may also rest on runs that weren't added for it."]}}